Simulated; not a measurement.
{"formula": "Na3SiSe4", "space_group": "P2_1/c", "property": "point defect", "of": {"defect": "Cl on Se's site", "site": ["Se", "4e", 0.3362, 0.2341, 0.4431]}, "method": {"name": "DD-RSH-CAM supercell at one k-point, with the atoms held where r²SCAN+rVV10 left them after a search in PBEsol, and corrected for its size", "program": "VASP 6.6.1, with our DFT code for the band gap and the permittivities, and pydefect 0.10.1 for the correction", "known_error": "Seventeen donors' levels were 0.19 eV from measured ones on average, but the six deeper than 0.1 eV were 0.4 off and the worst 1.7."}, "notes": ["Only the nearest neighbours are listed, so longer bonds may be left out.", "The remaining notes are on the crystal's structure and ground state.", "The gap in r²SCAN+rVV10 is typically 20 to 30% too narrow, by our tests."], "caution": "Some of these results are doubtful; see the notes after them.", "structure": {"cell": {"a": 7.256, "b": 16.859, "c": 13.624, "beta": 98.96}, "sites": [["Na", "4e", 0.0137, 0.202, 0.2848], ["Na", "4e", 0.0537, 0.5505, 0.7185], ["Na", "4e", 0.2468, 0.0659, 0.5004], ["Na", "4e", 0.2972, 0.6703, 0.9913], ["Na", "4e", 0.4278, 0.6118, 0.4788], ["Na", "4e", 0.4272, 0.1727, 0.7675], ["Si", "4e", 0.1128, 0.2243, 0.0277], ["Si", "4e", 0.3923, 0.5265, 0.231], ["Se", "4e", 0.058, 0.1812, 0.6365], ["Se", "4e", 0.1403, 0.6808, 0.5753], ["Se", "4e", 0.139, 0.5662, 0.1266], ["Se", "4e", 0.1975, 0.1077, 0.1177], ["Se", "4e", 0.3233, 0.0323, 0.8674], ["Se", "4e", 0.3362, 0.2341, 0.4431], ["Se", "4e", 0.4072, 0.5431, 0.8469], ["Se", "4e", 0.4791, 0.1512, 0.2202]], "relaxed_in": "r²SCAN+rVV10", "starting_structure": "a calculated one from the Materials Project"}, "values": {"host_band_gap_eV": 3.67, "stable_charges": null, "transition_levels": [{"charges": "+1/-1", "above_valence_band_eV": null, "below_conduction_band_eV": null}]}, "ground_state": {"method": "r²SCAN+rVV10", "program": "our DFT code", "energy_above_hull_meV_per_atom": 1, "magnetic_order": "none"}, "notes_on_the_results": {"notes": ["Charges from +1 to −1 were calculated, in a supercell of 128 atoms whose images lie 14.4 Å apart. There, at one mean-value k-point, away from Γ, VASP relaxed 13 defect structures with PBEsol, and then, with r²SCAN+rVV10, the best at each charge that the defect held. A relaxation stops, often at its first step in the second functional, once it is predicted to gain under 4 meV more in the first or 8 meV in the second, and that gain is counted. One that runs out of steps may have up to 50 meV left. The size correction (after Kumagai and Oba) uses a static permittivity of 8.1 to 8.5 by axis. Of three sites it is on the one that is lowest at a charge of +1, by 0.02 and 0.63 eV in PBEsol. Its other charges were started only there, and on another site its levels may differ. Of the eight sites that Se has, only three were calculated.", "VASP then ran DD-RSH-CAM on three of the defect's structures and on the perfect cell, with the atoms held. Those are the states that were stable in r²SCAN or might become so, and the hybrid hasn't tested any other charge. The valence-band top is the perfect cell's highest level, moved by r²SCAN's step from its k-point to the true top, and the gap of 3.7 eV is DD-RSH-CAM's by our DFT code. DD-RSH-CAM's share of exact exchange falls from 100% at short range to 23% at long range, which is the inverse of the crystal's electronic permittivity, and is half way between at 0.4 Å.", "The study in r²SCAN has these doubts. At a charge of −1, but for the move of the conduction-band bottom to HSE06's, electrons are bound hardly more deeply than in the perfect crystal, if at all, and may lie on the host. So that charge isn't counted. Whether a charge more negative than +1 is stable isn't known, since that turns on an energy that this method can't give. The hybrid ran only on its structures, so a level beside a charge of −1 isn't settled here either.", "As the Fermi level rises through the gap, the defect's charge seems to go from +1 to −1. (+1/−1) isn't settled, and came out 1.95 eV above the valence-band top and 1.72 eV below the conduction-band bottom. It takes more than one electron at once (negative U), and there the charge 0 lies 0.19 eV higher.", "Counting from the valence-band top, the study from r²SCAN+rVV10's energies, in HSE06's gap of 2.7 eV, has (+1/−1) at 1.26 eV. That puts (+1/−1) 1.48 eV below HSE06's conduction-band bottom. Not all of that study's levels are settled.", "At a charge of +1, it has 1 Si at 2.19 Å, where Se had 1 Si at 2.24 Å. At a charge of −1, it has 1 Si at 2.28 Å, where Se had 1 Si at 2.24 Å, and lies 0.3 Å off the site, and one Na atom has moved 1.3 Å off its site."]}, "run_times": {"this_property": ["Our DFT code, r²SCAN DFPT permittivity and Born charges with their ground state (64 atoms, 12 k-points, further k-points of its own for the field's response): 2.4 min on 16 vCPUs (Intel Xeon).", "Our DFT code, RPA@r²SCAN dielectric matrix at one q-point with its ground state (64 atoms, 2 k-points, 6,868 empty bands, 100 eV screening cutoff): 35 min on 32 vCPUs (Intel Xeon).", "Our DFT code, DD-RSH-CAM single point (64 atoms, 3 k-points): 8.1 min on 32 vCPUs (Intel Xeon).", "Our DFT code, DD-RSH-CAM's screened stand-in single point with band energies (64 atoms, 3 k-points, bands at 2 k-points): 11 min on 32 vCPUs (Intel Xeon).", "Our DFT code, r²SCAN single point, 2 runs (64 atoms): 12 s (8 k-points) and 80 s (36 k-points) on 16 vCPUs.", "Our DFT code, r²SCAN single point with band energies, 3 runs (64 atoms): from 56 s (16 k-points, bands at 4 k-points) to 1.8 min (8 k-points, bands at 34 k-points) on 16 vCPUs (Intel Xeon), summing to 4.2 min.", "Our DFT code, HSE06 single point with band energies (64 atoms, 3 k-points, bands at 2 k-points): 11 min on 32 vCPUs (Intel Xeon).", "Our DFT code, r²SCAN DFPT Γ-point phonons, permittivity and Born charges with their ground state (64 atoms, 12 k-points, further k-points of its own for the field's response): 11 min on 16 vCPUs (AMD EPYC).", "pydefect, finite-size charge corrections, 14 runs: 2 to 4 s each on 4 vCPUs, summing to 35 s.", "Its runs, timed or not, include those on the perfect crystal, and the semilocal search for the defect's structures."]}}